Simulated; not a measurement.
{"formula": "Fe3Cr2Sn(PO4)6", "space_group": "P1", "property": "band gap", "method": {"name": "HSE06, without phonons or spin–orbit coupling", "program": "dft", "known_error": "In our tests on 44 magnetic insulators of 3d metals, HSE06 missed the measured gap, mostly an edge of absorption, by 0.7 eV on average, and was usually too wide."}, "notes": ["The least direct gap is taken within one spin.", "HSE06 can hold up moments and open a false gap in a compound that is really a metal, as many with one d electron or a mixed valence are.", "HSE06 with spin–orbit coupling isn't set up here for magnets.", "Spin–orbit coupling, which is left out, may change this gap.", "Coordinates of k are in the reciprocal axes of the conventional cell.", "The remaining notes are on the crystal's structure and ground state.", "r²SCAN+U can choose the wrong magnetic order, or give one to a crystal that really has none.", "With a U, an order of the d orbitals can distort a crystal far more than it really does."], "caution": "The crystal's structure or ground state is in some doubt; see the notes after the results.", "structure": {"cell": {"a": 8.366, "b": 8.449, "c": 8.542, "alpha": 60.73, "beta": 61.06, "gamma": 61.51}, "sites": [["Fe", "1a", 0, 0, 0], ["Fe", "1a", 0.2129, 0.2087, 0.2015], ["Fe", "1a", 0.5011, 0.5004, 0.5025], ["Cr", "1a", 0.3566, 0.3545, 0.3518], ["Cr", "1a", 0.8595, 0.8584, 0.8578], ["Sn", "1a", 0.7157, 0.7125, 0.7069], ["P", "1a", 0.1149, 0.8, 0.386], ["P", "1a", 0.3046, 0.6033, 0.9026], ["P", "1a", 0.4036, 0.1078, 0.8052], ["P", "1a", 0.6013, 0.9123, 0.3121], ["P", "1a", 0.8096, 0.3971, 0.1054], ["P", "1a", 0.907, 0.306, 0.6006], ["O", "1a", 0.0401, 0.8338, 0.2398], ["O", "1a", 0.1053, 0.7588, 0.9201], ["O", "1a", 0.1063, 0.2985, 0.442], ["O", "1a", 0.1852, 0.9589, 0.3367], ["O", "1a", 0.2507, 0.0298, 0.8539], ["O", "1a", 0.2743, 0.6005, 0.4036], ["O", "1a", 0.2982, 0.4447, 0.1007], ["O", "1a", 0.35, 0.5352, 0.7474], ["O", "1a", 0.3679, 0.1773, 0.9556], ["O", "1a", 0.4146, 0.2642, 0.605], ["O", "1a", 0.4395, 0.1098, 0.2988], ["O", "1a", 0.4598, 0.6781, 0.8609], ["O", "1a", 0.5338, 0.7485, 0.3696], ["O", "1a", 0.6084, 0.4099, 0.2616], ["O", "1a", 0.6093, 0.9516, 0.7877], ["O", "1a", 0.6693, 0.8859, 0.4626], ["O", "1a", 0.7493, 0.3492, 0.5326], ["O", "1a", 0.7556, 0.9287, 0.1167], ["O", "1a", 0.7949, 0.5999, 0.9462], ["O", "1a", 0.8558, 0.2457, 0.0314], ["O", "1a", 0.8655, 0.4611, 0.6706], ["O", "1a", 0.9222, 0.1095, 0.7597], ["O", "1a", 0.9616, 0.7839, 0.5872], ["O", "1a", 0.9638, 0.3614, 0.1739]], "relaxed_in": "r²SCAN+U (U = 2.5 eV on Fe and 1 eV on Cr)", "starting_structure": "a calculated one from the Materials Project"}, "values": {"band_gap_eV": 0.94, "gap_type": "between opposite spins", "valence_top_at": "Γ", "conduction_bottom_at": "zone-boundary point k = (0.5, 0.5, 0.5)", "least_direct_gap_eV": 1.75, "least_direct_gap_at": "Γ", "band_gap_with_spin_orbit_eV": null, "sizes_of_the_largest_moments_within_atomic_spheres_μB": {"Fe": 4.03, "Cr": 3.19}}, "ground_state": {"method": "r²SCAN+U", "program": "dft", "energy_above_hull_meV_per_atom": 71, "band_gap_eV": 0.0, "band_gap_with_spin_orbit_eV": 0.0, "magnetic_order": "ferrimagnetic", "kind_of_order_is_decided_in_this_method": false}, "notes_on_the_results": {"notes": ["The valence top is in the majority spin, and the conduction bottom in the other.", "The structure was relaxed as a metal's, since r²SCAN+U leaves it no gap.", "The remaining notes are on the crystal's structure and ground state.", "The crystal's relaxation began in space group R3 with 36 atoms in the primitive cell, and didn't keep that symmetry.", "The magnetic order is undecided, since the lowest states are too close to rank with confidence.", "The ground state's Fermi level lies less than 0.1 eV above a gap of about 1.4 eV, with 1 electron between them for every 36 atoms.", "The crystal comes out as a metal with its U, which suits insulators: a U favours moments, and an order of charges or orbitals that would open a gap can be missed."]}, "run_times": {"this_property": ["HSE06 single point with band energies, 3 runs (36 atoms, 3×3×3 k-mesh, bands at 7 k-points, spin-polarised): 2.3 to 3.5 min each on 32 vCPUs, summing to 8.8 min.", "PBEsol+U single point, 2 runs (36 atoms, 8 k-points, spin-polarised): 27 to 29 s each on 4 vCPUs (AMD EPYC).", "PBEsol+U search for the lowest filling of the orbitals (36 atoms, 8 k-points, spin-polarised, light settings): 2.1 min on 4 vCPUs (AMD EPYC).", "Together these used 4.9 vCPU-hours."]}}